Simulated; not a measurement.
{"formula": "Y4Pt2Zn", "space_group": "R-3m", "property": "relaxed structure and formation energy", "method": {"name": "r²SCAN", "program": "dft", "known_error": "On alloys and other crystals with few anions or none in our tests, it missed measured formation enthalpies by 0.05 eV per atom and volumes by 1.5% on average. Its competing phases and elements may have used any of our builds. Put on one zero, their energies agreed within 0.13 meV per atom in nine of ten, but about one magnetic run in fifty ended in another state."}, "notes": ["A learned potential took the relaxation's first steps, and DFT finished it. No distortion of lower symmetry was looked for, except any that an order of spins or orbitals brings, so the crystal may be unstable against one.", "The values with spin–orbit coupling rest on a further run, with no atom moved. All the others leave it out.", "The hull is built from a list of measured and predicted phases of these elements, in the same method. Most of those were relaxed by a learned potential and then loosely by DFT, which in a few left the potential's cell as it was.", "In our tests the cohesive energies of 22 transition metals missed by 0.4 eV per atom on average, and a compound carries its elements' errors in proportion.", "The states at the Fermi level are averaged over about 0.1 eV.", "A label such as Y1 counts that element's sites, in the structure's order.", "The formation energy is relative to hcp Y (ferromagnetic in r²SCAN, unlike the real metal; the moments lower that metal by about 40 meV per Y atom), fcc Pt and hcp Zn.", "Our list of phases has no other structure of this formula, so none was compared."], "structure": {"cell": {"a": 4.91, "c": 24.081}, "sites": [["Y", "6c", 0, 0, 0.1268], ["Y", "6c", 0, 0, 0.3778], ["Pt", "6c", 0, 0, 0.2492], ["Zn", "3a", 0, 0, 0]], "relaxed_in": "r²SCAN", "before_relaxation": {"source": "a calculated one from the Alexandria database", "space_group": "R-3m", "cell": {"a": 4.928, "c": 24.276}, "sites": [["Y", "6c", 0, 0, 0.1269], ["Y", "6c", 0, 0, 0.378], ["Pt", "6c", 0, 0, 0.249], ["Zn", "3a", 0, 0, 0]]}}, "values": {"formation_energy_eV_per_atom": -0.887, "energy_above_hull_meV_per_atom": 46, "cohesive_energy_eV_per_atom": 5.08, "band_gap_eV": 0.0, "states_at_fermi_level_per_eV_per_atom": 0.54, "unenhanced_sommerfeld_coefficient_mJ_per_K2_per_mol_of_atoms": 1.28, "density_g_per_cm3": 8.04, "volume_Å3_per_atom": 23.94, "magnetic_order": "none", "formation_energy_with_spin_orbit_eV_per_atom": -0.882, "band_gap_with_spin_orbit_eV": 0.0, "states_at_fermi_level_with_spin_orbit_per_eV_per_atom": 0.51, "dimensions_of_bonding": 3, "is_polar": false, "nearest_neighbours_Å": {"Y–Pt": 2.95, "Y–Zn": 3.03}, "neighbours": {"Y1": "4 Pt (1 at 2.95 and 3 at 3.02 Å), 1 Zn at 3.05 Å and 6 Y (3 at 3.42 and 3 at 3.46 Å)", "Y2": "4 Pt (3 at 2.99 and 1 at 3.10 Å), 3 Zn at 3.03 Å and 6 Y (3 at 3.46 and 3 at 3.55 Å)", "Pt": "8 Y at 2.95 to 3.10 Å", "Zn": "8 Y (6 at 3.03 and 2 at 3.05 Å)"}, "shortest_distances_of_other_pairs_Å": {"Pt–Zn": 3.48}, "lowest_mixture_of_other_formulas": [{"formula": "Y2PtZn", "space_group": "P2_1/m", "share_of_atoms": 0.571, "formation_energy_eV_per_atom": -0.884, "structure_is_from": "Alexandria"}, {"formula": "Y2Pt", "space_group": "Pnma", "share_of_atoms": 0.429, "formation_energy_eV_per_atom": -0.998, "structure_is_from": "the Materials Project"}], "energy_above_that_mixture_meV_per_atom": 46}, "notes_on_the_results": {"notes": ["No lower state came from starting with parallel spins."]}, "run_times": {"relaxation_and_ground_state": ["The learned potential PET-MAD, first guess at the structure, which DFT may not use (7 atoms): 21 s on 4 vCPUs (AMD EPYC).", "r²SCAN single point, 5 runs (7 atoms): from 7 s (196 k-points, light settings) to 14 s (196 k-points, spin-polarised, light settings) on 4 vCPUs (AMD EPYC), summing to 55 s.", "r²SCAN relaxation (7 atoms, 256 k-points, 5 steps): 20 s on 4 vCPUs (AMD EPYC).", "r²SCAN single point with band energies (7 atoms, 256 k-points, bands at 150 k-points): 14 s on 4 vCPUs (AMD EPYC).", "r²SCAN single point with density of states (7 atoms, 108 k-points, 864-point k-mesh for the density of states): 12 s on 4 vCPUs (AMD EPYC).", "r²SCAN+SOC single point with density of states (7 atoms, 108 k-points, 864-point k-mesh for the density of states): 12 s on 16 vCPUs (AMD EPYC).", "Together these used 11 vCPU-minutes."]}}